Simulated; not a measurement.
{"formula": "BaNi2P2", "space_group": "I4/mmm", "property": "orbital make-up of the electronic states", "method": {"name": "r²SCAN, with Löwdin's projections of the states", "program": "our DFT code", "known_error": "In our tests on 61 crystals, our DFT code and VASP agreed within 0.05 eV on a centre and 1 point on a share nine times in ten, but another choice of orbitals often changes a share by 10 to 60% of itself, and typically moves a centre by 0.1 eV, or by 0.3 for an early metal's d and 0.7 for a metal's p."}, "notes": ["Our DFT code projects the states on free atoms' orbitals, made orthogonal by Löwdin's method, and our own script averages over energy, so counts and shares are approximate.", "A shell's centre is the mean energy of the middle 80% of its filled states, over all its element's atoms, and its marks are the means around their 10% and 90% points. Its count includes its share of the bonds, so a formally empty shell has one too.", "Energies are from the Fermi level, and states are counted down to −12 eV, or −17 for Ba 5p and P 3p. A shell may have gaps between its marks, so its centre is a mean and needn't be a level. Weight in a distant band can pull a mark far out, and the centre too.", "Densities of states are of both spins, and are converged to about 5%, except beside narrow peaks and in dips. Those at the Fermi level are averaged over about 0.1 eV, so beside a steep edge they take in its tail.", "The rest of the states lies in shells that aren't named, such as most elements' outer s, or in no orbital, as between the atoms. Most metals' empty p shells aren't projected on, so their neighbours' counts and shares take in part of that weight.", "The empty d shell of Ba is projected on for the shares, and not for the counts.", "The d shell of Ba is wide enough to take in part of the neighbours' states, so its weight at the Fermi level can be too high.", "These states are calculated without spin–orbit coupling, which would split Ba 5p."], "structure": {"cell": {"a": 3.914, "c": 11.994}, "sites": [["Ba", "2a", 0, 0, 0], ["Ni", "4d", 0, 0.5, 0.25], ["P", "4e", 0, 0, 0.3393]], "relaxed_in": "r²SCAN", "starting_structure": "a calculated one from the Materials Project"}, "values": {"filled_shells": {"Ba 5p": {"electrons_per_atom": 6.0, "centre_eV": -13.8, "lower_mark_eV": -14.3, "upper_mark_eV": -12.6}, "Ni 3d": {"electrons_per_atom": 8.9, "centre_eV": -2.55, "lower_mark_eV": -4.5, "upper_mark_eV": -0.9}, "P 3p": {"electrons_per_atom": 4.1, "centre_eV": -4.0, "lower_mark_eV": -5.9, "upper_mark_eV": -0.9}}, "states_at_the_fermi_level_per_eV_per_atom": 0.66, "mean_states_per_eV_per_atom_in_ranges_from_the_fermi_level": {"−1.5 to 0 eV": 0.63, "−0.3 to 0 eV": 0.68, "0 to 0.3 eV": 0.68, "0 to 1.5 eV": 0.48}, "shares_at_the_fermi_level_percent": {"Ni 3d": 44, "P 3p": 32, "Ba 5d": 16, "the rest": 9}, "states_at_the_fermi_level_per_eV_per_atom_of_its_element": {"Ba 5d": 0.51, "Ni 3d": 0.72, "P 3p": 0.53}}, "ground_state": {"method": "r²SCAN", "program": "our DFT code", "energy_above_hull_meV_per_atom": 0, "magnetic_order": "none"}, "notes_on_the_results": {"notes": ["Within 1.5 eV of the Fermi level the density of states, per eV and atom and averaged over about 0.1 eV, is highest (1.06) at −0.85 eV. It stays above half of that from −1.03 to +0.53 eV. Within 1.5 eV of the Fermi level it is lowest (0.28) at +1.30 eV."]}, "run_times": {"this_property": ["Our DFT code, r²SCAN single point with density of states, 2 runs (5 atoms, 10×10×10 k-mesh, 18×18×18 k-mesh for the density of states): 16 s each on 16 vCPUs (AMD EPYC).", "Of these, the runs added for the analysis of the shells used 4.3 vCPU-minutes.", "Of these, the runs added for the analysis of the Fermi level used 4.3 vCPU-minutes."]}}